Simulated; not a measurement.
{"formula": "BeS", "space_group": "F-43m", "property": "point defect", "of": {"defect": "interstitial Cu"}, "method": {"name": "HSE06 supercell at one k-point, with the atoms held where r²SCAN left them after a search in PBEsol, and corrected for its size", "program": "VASP 6.6.1, with our DFT code for the band gap and the permittivities, and pydefect 0.10.1 for the correction", "known_error": "This sort of defect wasn't checked systematically, but donors' levels deeper than 0.1 eV were 0.3 eV from measured ones on average, and anion vacancies' 0.5 eV."}, "notes": ["Charges from +3 to −1 were calculated, in a supercell of 54 atoms whose images lie 10.3 Å apart. There, at one mean-value k-point, away from Γ, VASP relaxed twelve defect structures with PBEsol, and then, with r²SCAN, the best at each charge that the defect held. A relaxation stops, often at its first step in the second functional, once it is predicted to gain under 4 meV more in the first or 8 meV in the second, and that gain is counted. One that runs out of steps may have up to 50 meV left. The size correction (after Kumagai and Oba) uses a static permittivity of 7.1.", "Where Cu has a partly filled d or f shell, its levels are less sure, since its structures and spins are r²SCAN's, and a hybrid too can misplace such a shell.", "Only the nearest neighbours are listed, so longer bonds may be left out.", "The remaining notes are on the crystal's structure and ground state.", "The gap in r²SCAN is typically 20 to 30% too narrow, by our tests."], "caution": "Some of these results are doubtful; see the notes after them.", "values": {"host_band_gap_eV": 4.09, "stable_charges": null, "transition_levels": [{"charges": "+1/-1", "above_valence_band_eV": null, "below_conduction_band_eV": null}]}, "structure": {"cell": {"a": 4.869}, "sites": [["Be", "4a", 0, 0, 0], ["S", "4c", 0.25, 0.25, 0.25]], "relaxed_in": "r²SCAN", "starting_structure": "a measured one from the Crystallography Open Database"}, "ground_state": {"method": "r²SCAN", "program": "our DFT code", "energy_above_hull_meV_per_atom": 0, "magnetic_order": "none"}, "notes_on_the_results": {"notes": ["VASP then ran HSE06 on three of the defect's structures and on the perfect cell, with the atoms held. Those are the states that were stable in r²SCAN or might become so, and the hybrid hasn't tested any other charge. The valence-band top is the perfect cell's highest level, moved by r²SCAN's step from its k-point to the true top, and the gap of 4.1 eV is HSE06's by our DFT code.", "As the Fermi level rises through the gap, the defect's charge seems to go from +1 to −1. (+1/−1) isn't settled: at a charge of 0, the search for a trapped electron found only one that has at most a quarter of its orbital on any one atom, and whose depth this method can't give. Whatever that state's energy, the charges +1 and −1 cross 3.81 eV above the valence-band top and 0.28 eV below the conduction-band bottom, so the donor level is at least that deep. The charge of −1 may not be stable at all, since the state at a charge of 0 may lie lower.", "Counting from the valence-band top, the study from r²SCAN's energies, in the same gap, has (+1/−1) unsettled at 3.85 eV.", "At a charge of +1, it has 4 S at 2.21 Å and 6 Be at 2.46 to 2.55 Å. At a charge of −1, it has 4 S at 2.21 Å and 6 Be at 2.39 to 2.46 Å, and 4 Be atoms have moved 0.7 to 0.8 Å away from it.", "These further numbers aren't settled. By HSE06's own states, at +1, 0 and −1, (+1/0) lies 0.06 eV inside the conduction band. The energy of an electron in a wide orbital depends on the cell. At its one k-point, the perfect crystal's lowest empty level lies 0.76 eV above the conduction-band bottom, and the electron gains up to 0.17 eV by exchange with itself.", "HSE06 often makes so wide a gap too narrow, by a few tenths of an eV or, in the widest, by over 2 eV, so levels may lie further from one edge or both than is given, and one just inside the true gap may be missed."]}, "run_times": {"this_property": ["Our DFT code, r²SCAN single point (2 atoms, 7×7×7 k-mesh): 1 s on 4 vCPUs (Intel Xeon).", "Our DFT code, HSE06 single point with band energies (2 atoms, 6×6×6 k-mesh, bands at 2 k-points): 3 s on 16 vCPUs (AMD EPYC).", "Our DFT code, r²SCAN single point with band energies (2 atoms, 9×9×9 k-mesh, bands at 4 k-points): 2 s on 4 vCPUs (AMD EPYC).", "Our DFT code, r²SCAN DFPT Γ-point phonons, permittivity and Born charges with their ground state (2 atoms, 7×7×7 k-mesh, 8×8×8 k-mesh for the field's response in a reduced basis): 19 s on 4 vCPUs (AMD EPYC).", "pydefect, finite-size charge corrections, 22 runs: 2 to 3 s each on 4 vCPUs (AMD EPYC), summing to 54 s.", "Its runs, timed or not, include those on the perfect crystal, and the semilocal search for the defect's structures."]}}